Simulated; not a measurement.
{"formula": "Ti2F13", "space_group": "P-1", "property": "orbital make-up of the electronic states", "method": {"name": "r²SCAN+rVV10, with Löwdin's projections of the states", "program": "our DFT code", "known_error": "In our tests on 61 crystals, our DFT code and VASP agreed within 0.05 eV on a centre and 1 point on a share nine times in ten, but another choice of orbitals often changes a share by 10 to 60% of itself, and typically moves a centre by 0.1 eV, or by 0.3 for an early metal's d and 0.7 for a metal's p."}, "notes": ["Our DFT code projects the states on free atoms' orbitals, made orthogonal by Löwdin's method, and our own script averages over energy, so counts and shares are approximate.", "A shell's centre is the mean energy of the middle 80% of its filled states, over all its element's atoms, and its marks are the means around their 10% and 90% points. Its count includes its share of the bonds, so a formally empty shell has one too.", "What a shell has below the lowest energy that is counted, as in the 2s bands of N, O and F, is left out, so its count can be short.", "Energies are from the Fermi level, and states are counted down to −12 eV. A shell may have gaps between its marks, so its centre is a mean and needn't be a level. Weight in a distant band can pull a mark far out, and the centre too.", "Densities of states are of both spins, and are converged to about 5%, except beside narrow peaks and in dips. Those at the Fermi level are averaged over about 0.1 eV, so beside a steep edge they take in its tail.", "Most metals' empty p shells aren't projected on, so their neighbours' counts and shares take in part of that weight.", "The remaining notes are on the crystal's structure and ground state.", "DFT overbinds the F₃⁻ ion. In our test of the free ion, F⁻ and F₂ bind by 1.03 eV in CCSD(T), but by 1.76 in r²SCAN and 1.24 in HSE06. So a crystal that holds it can seem more stable than it is, by about that difference for each ion. In our tests on three salts of Br₃⁻ and I₃⁻, which are measured from the solid halogens, r²SCAN and HSE06 differed by under 0.1 eV, against 0.6 to 0.7 for those of F₃⁻.", "r²SCAN+rVV10 can give a metal moments that are too large, or that the real one lacks, and can choose the wrong order."], "caution": "The crystal's structure or ground state is in some doubt; see the notes after the results.", "values": {"filled_shells": {"Ti 3d": {"electrons_per_atom": 1.8, "centre_eV": -2.47, "lower_mark_eV": -3.4, "upper_mark_eV": -1.3}, "F 2p": {"electrons_per_atom": 5.2, "centre_eV": -1.82, "lower_mark_eV": -4.3, "upper_mark_eV": -0.4}}, "states_at_the_fermi_level_per_eV_per_atom": 0.53, "mean_states_per_eV_per_atom_in_ranges_from_the_fermi_level": {"−1.5 to 0 eV": 1.44, "−0.3 to 0 eV": 0.58, "0 to 0.3 eV": 0.23, "0 to 1.5 eV": 0.046}, "shares_at_the_fermi_level_percent": {"F 2p": 99}, "states_at_the_fermi_level_per_eV_per_atom_of_its_element": {"Ti 3d": 0.014, "F 2p": 0.6}}, "structure": {"cell": {"a": 4.959, "b": 6.098, "c": 7.604, "alpha": 67.86, "beta": 79.38, "gamma": 78.91}, "sites": [["Ti", "2i", 0.2046, 0.8227, 0.4076], ["F", "1a", 0, 0, 0], ["F", "2i", 0.0361, 0.1108, 0.1603], ["F", "2i", 0.0957, 0.6307, 0.3188], ["F", "2i", 0.1762, 0.1173, 0.4698], ["F", "2i", 0.3494, 0.6312, 0.6142], ["F", "2i", 0.3823, 0.5369, 0.052], ["F", "2i", 0.5055, 0.9093, 0.2431]], "relaxed_in": "r²SCAN+rVV10", "starting_structure": "a calculated one from the Alexandria database"}, "ground_state": {"method": "r²SCAN+rVV10", "program": "our DFT code", "energy_above_hull_meV_per_atom": 142, "magnetic_order": "ferromagnetic", "kind_of_order_is_decided_in_this_method": false}, "notes_on_the_results": {"notes": ["Within 1.5 eV of the Fermi level the density of states, per eV and atom and averaged over about 0.1 eV, is highest (2.25) at −0.55 eV. It stays above half of that from −2.08 to −0.28 eV, which reaches beyond those 1.5 eV. Within 1.5 eV of the Fermi level it is lowest (0.000) at +1.40 eV.", "The remaining notes are on the crystal's structure and ground state.", "The magnetic order is undecided, since the lowest states are too close to rank with confidence.", "The crystal's carriers and moments are those of holes in its anions' p bands. A functional without exact exchange spreads such holes too far, and so can a hybrid on the same symmetric structure. A real crystal would probably trap them, on single anions or in bonds between two, and not be a magnetic metal."]}, "run_times": {"this_property": ["Our DFT code, r²SCAN+rVV10 single point with density of states (15 atoms, 280 k-points, 1,680-point k-mesh for the density of states, spin-polarised): 2.1 min on 16 vCPUs (AMD EPYC)."]}}